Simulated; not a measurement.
{"series": "Exchange of hydroxide, oxide or water for C₆H₆O₂, to give M(VI) with 2 × catecholate, at a net charge of −1", "what_changes": "the element M", "about": "These values are gathered from the members' own records, and the series may have further members that aren't given here. A pair of members is compared in the methods that have both. The methods disagree on it if two put it in opposite orders, each by more than any stated margin, and it's otherwise too close to tell if one is within that margin. Signs are counted likewise. A percentage is null where the mean size is within the margin. Agreement between methods doesn't show that they're right.", "quantities": [{"quantity": "log₁₀ K of exchange, with 12 outer waters", "methods_and_checks": ["Single points in def2-TZVPD and SMD water, with any CCSD(T) in a local approximation (DLPNO) and near its basis limit, on B3LYP-D4's structures and vibrations of the lowest forms that a learned potential proposed, at 25 °C. Any CCSD(T) has ωB97M-V's outer waters. All methods share their arrangements, which scatter by about 6 kJ/mol a solute, so small differences between members may be chance. We found too few measured constants of this sort to check it. As a rough guide, this is the check of our binding constants. Against 553 binding constants that were measured, or follow from measured constants, ωB97M-V's values with 12 outer waters were 2.5 powers of ten off on average (50% of their mean size), with a mean error of +1.8."], "members": [{"member": "Mo", "note": "[MoO₂(C₆H₄O₂)(OH)(H₂O)]⁻ + C₆H₆O₂ ⇌ [MoO₂(C₆H₄O₂)(C₆H₅O₂)(H₂O)]⁻ + H₂O.", "ωB97M-V": 2.0, "PBE0-D3(BJ)": 3.3, "r²SCAN-D4": 3.1}, {"member": "W", "note": "[WO₂(C₆H₄O₂)(OH)(H₂O)]⁻ + C₆H₆O₂ ⇌ [WO(C₆H₄O₂)₂(OH)]⁻ + 2 H₂O.", "ωB97M-V": -2.1, "PBE0-D3(BJ)": 0.3, "r²SCAN-D4": -0.1}], "agreement": {"margin": 0.5, "all methods": {"on_each_member's_sign": {"agree": 1, "disagree": 0, "too_close_to_tell": 1}, "on_each_pair's_order": {"agree": 1, "disagree": 0}}, "PBE0-D3(BJ) against ωB97M-V": {"on_each_member's_sign": {"agree": 1, "disagree": 0, "too_close_to_tell": 1}, "on_each_pair's_order": {"agree": 1, "disagree": 0}, "mean_difference": 1.85, "mean_absolute_difference_as_percent_of_the_mean_size": 90.2, "mean_absolute_difference_in_changes_between_members_as_percent_of_their_mean_size": 26.8}, "r²SCAN-D4 against ωB97M-V": {"on_each_member's_sign": {"agree": 1, "disagree": 0, "too_close_to_tell": 1}, "on_each_pair's_order": {"agree": 1, "disagree": 0}, "mean_difference": 1.55, "mean_absolute_difference_as_percent_of_the_mean_size": 75.6, "mean_absolute_difference_in_changes_between_members_as_percent_of_their_mean_size": 22.0}}}, {"quantity": "log₁₀ K of exchange, with no outer waters", "methods_and_checks": ["Single points in def2-TZVPD and SMD water, with any CCSD(T) in a local approximation (DLPNO) and near its basis limit, on B3LYP-D4's structures and vibrations of the lowest forms that a learned potential proposed, at 25 °C. Each species' form was chosen by ωB97M-V, allowing for outer waters, and so needn't be its lowest without them, or in another method. We found too few measured constants of this sort to check it. As a rough guide, this is the check of our binding constants. Against 553 binding constants that were measured, or follow from measured constants, ωB97M-V's values with no outer waters were 9.3 powers of ten off on average (185% of their mean size), with a mean error of +9.3."], "members": [{"member": "Mo", "note": "[MoO₂(C₆H₄O₂)(OH)(H₂O)]⁻ + C₆H₆O₂ ⇌ [MoO₂(C₆H₄O₂)(C₆H₅O₂)(H₂O)]⁻ + H₂O.", "ωB97M-V": -0.1, "PBE0-D3(BJ)": 0.8, "r²SCAN-D4": 0.7, "LC-ωPBE-D3(BJ)": 0.4}, {"member": "W", "note": "[WO₂(C₆H₄O₂)(OH)(H₂O)]⁻ + C₆H₆O₂ ⇌ [WO(C₆H₄O₂)₂(OH)]⁻ + 2 H₂O.", "ωB97M-V": 1.2, "PBE0-D3(BJ)": 2.3, "r²SCAN-D4": 3.4, "LC-ωPBE-D3(BJ)": 1.1}], "agreement": {"margin": 0.5, "all methods": {"on_each_member's_sign": {"agree": 1, "disagree": 0, "too_close_to_tell": 1}, "on_each_pair's_order": {"agree": 1, "disagree": 0}}, "PBE0-D3(BJ) against ωB97M-V": {"on_each_member's_sign": {"agree": 1, "disagree": 0, "too_close_to_tell": 1}, "on_each_pair's_order": {"agree": 1, "disagree": 0}, "mean_difference": 1.0, "mean_absolute_difference_as_percent_of_the_mean_size": 153.8, "mean_absolute_difference_in_changes_between_members_as_percent_of_their_mean_size": 15.4}, "r²SCAN-D4 against ωB97M-V": {"on_each_member's_sign": {"agree": 1, "disagree": 0, "too_close_to_tell": 1}, "on_each_pair's_order": {"agree": 1, "disagree": 0}, "mean_difference": 1.5, "mean_absolute_difference_as_percent_of_the_mean_size": 230.8, "mean_absolute_difference_in_changes_between_members_as_percent_of_their_mean_size": 107.7}, "LC-ωPBE-D3(BJ) against ωB97M-V": {"on_each_member's_sign": {"agree": 1, "disagree": 0, "too_close_to_tell": 1}, "on_each_pair's_order": {"agree": 1, "disagree": 0}, "mean_difference": 0.2, "mean_absolute_difference_as_percent_of_the_mean_size": 46.2, "mean_absolute_difference_in_changes_between_members_as_percent_of_their_mean_size": 46.2}}}, {"quantity": "the product's shortest bond from the centre to that ligand, in Å", "methods_and_checks": ["B3LYP-D4 in C-PCM water, with no outer waters. Each species' form was chosen by ωB97M-V, allowing for outer waters, and so needn't be its lowest without them, or in another method."], "members": [{"member": "Mo", "note": "In [MoO₂(C₆H₄O₂)(C₆H₅O₂)(H₂O)]⁻.", "B3LYP-D4": 1.926}, {"member": "W", "note": "In [WO(C₆H₄O₂)₂(OH)]⁻.", "B3LYP-D4": 1.97}]}]}